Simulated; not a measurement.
{"formula": "TlAsSe2", "space_group": "P2_1/c", "property": "the gap and the moments in a hybrid functional", "method": {"name": "a hybrid functional, starting from the crystal as relaxed in r²SCAN+rVV10", "program": "dft", "settings": {"hybrid": "PBE0"}, "run_in": "PBE0", "as_run": ["The DFT code calculated the crystal as relaxed in r²SCAN+rVV10, with no atom moved, in PBE0, which has 25% exact exchange at every range, with the rest of exchange and correlation from PBE."], "in_general": "Bands and any moments are made self-consistent in the hybrid from the ground state's magnetic order, with atoms held and without spin–orbit coupling. The less a crystal screens, the more exact exchange it needs. In our tests against 125 nonmagnetic solids' measured gaps, HSE06 was mostly nearer where PBE0 gave under 5 eV, which averaged 0.5 too wide. PBE0 was nearer above. Beyond 6.5 eV both fell short. The DFT code gives the levels and the moments, and our own scripts find the band edges among them.", "caveats": ["Spin–orbit coupling, which is left out, may narrow this gap. In our tests on 202 insulators with thallium, pooled over methods from PBE and r²SCAN to hybrids and G₀W₀, it took 0.15 eV off the gap in the median, and up to 1.0."]}, "notes": ["The DFT code calculated the crystal as relaxed in r²SCAN+rVV10, with no atom moved, in PBE0, which has 25% exact exchange at every range, with the rest of exchange and correlation from PBE."], "structure": {"cell": {"a": 6.258, "b": 23.682, "c": 12.416, "beta": 107.32}, "sites": [["Tl", "4e", 0.0546, 0.1796, 0.2783], ["Tl", "4e", 0.1395, 0.5655, 0.6044], ["Tl", "4e", 0.1523, 0.0771, 0.6179], ["Tl", "4e", 0.3253, 0.172, 0.9959], ["As", "4e", 0.2198, 0.708, 0.0045], ["As", "4e", 0.3701, 0.6871, 0.7456], ["As", "4e", 0.4038, 0.5538, 0.3561], ["As", "4e", 0.4217, 0.0559, 0.3955], ["Se", "4e", -0.0013, 0.6866, 0.7598], ["Se", "4e", 0.1511, 0.6946, 0.478], ["Se", "4e", 0.2209, 0.0631, 0.1636], ["Se", "4e", 0.2255, 0.5638, 0.1488], ["Se", "4e", 0.3423, 0.044, 0.8705], ["Se", "4e", 0.3464, 0.5432, 0.8877], ["Se", "4e", 0.4344, 0.1929, 0.5485], ["Se", "4e", 0.4402, 0.7145, 0.2153]], "relaxed_in": "r²SCAN+rVV10", "starting_structure": "a measured one from the Crystallography Open Database"}, "values": {"band_gap_by_PBE0_in_eV": 2.05}, "notes_on_the_results": {"notes": ["Band gap (PBE0): 2.05 eV, indirect, from the zone-boundary point k = (0.5, 0.5, 0) to a point near k = (0.5, 0.18, 0). At their nearest, the two edges' k-points lie 0.09 Å⁻¹ apart. The least direct gap is 2.06 eV, at a point near k = (0.5, 0.18, 0). Spin–orbit coupling, which is left out, may narrow this gap. In our tests on 202 insulators with thallium, pooled over methods from PBE and r²SCAN to hybrids and G₀W₀, it took 0.15 eV off the gap in the median, and up to 1.0. r²SCAN+rVV10's own gap is 1.16 eV, and direct. Here k is in the reciprocal axes of the conventional cell."]}, "run_times": {"this_calculation": ["PBE0 single point with band energies (64 atoms, 6 k-points, bands at 2 k-points): 3.5 min on 32 vCPUs (Intel Xeon)."]}}